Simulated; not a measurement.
{"formula": "SrSnS2", "space_group": "Pmc2_1", "property": "refractive index and optical absorption", "method": {"name": "r²SCAN+rVV10 by independent particles, moved to HSE06's gap, without excitons, local fields, phonons or spin–orbit coupling", "program": "dft", "known_error": "In our tests on 54 crystals with direct gaps over 1.2 eV, it missed the refractive index measured below the gap by 3% on average, while Abbe numbers were about a quarter too high, and absorption near the edge was often only half the measured."}, "notes": ["Coordinates of k are in the reciprocal axes of the conventional cell."], "caution": "Some of these results are doubtful; see the notes after them.", "values": {"refractive_index_at_long_wavelengths": 3.01, "electronic_permittivity": 9.09, "refractive_index_at_589_nm": 3.41, "refractive_index_at_589_nm_by_polarisation": {"along a": 3.97, "along b": 3.14, "along c": 3.1}, "birefringence_at_long_wavelengths": 0.523, "birefringence_at_589_nm": 0.867, "abbe_number": null, "onset_of_direct_absorption_at_1_per_μm_eV": 0.99, "onset_above_band_gap_eV": 0.11, "onset_of_direct_absorption_at_10_per_μm_eV": 1.96, "direct_absorption_at_589_nm_per_μm": 12, "efficiency_of_an_ideal_solar_cell_0.5_μm_thick_by_direct_absorption_percent": 25.5}, "structure": {"cell": {"a": 4.21, "b": 4.154, "c": 11.487}, "sites": [["Sr", "2a", 0, 0.1805, 0], ["Sn", "2b", 0.5, 0.3737, 0.2375], ["S", "2a", 0, 0.2282, 0.7315], ["S", "2b", 0.5, 0.3173, 0.4535]], "relaxed_in": "r²SCAN+rVV10", "starting_structure": "a calculated one from the Open Quantum Materials Database"}, "ground_state": {"method": "r²SCAN+rVV10", "program": "dft", "energy_above_hull_meV_per_atom": 18, "magnetic_order": "none"}, "notes_on_the_results": {"notes": ["Every transition is moved up by 0.20 eV, which makes the least direct gap 0.88 eV, as in HSE06. That is also its band gap.", "The transition across r²SCAN+rVV10's least direct gap, at the zone-boundary point k = (0, 0.5, 0), is allowed: its Kane energy 2|p|²/m is 1.39 eV, as a mean over polarisations (0.00 along a, 4.2 along b and 0.00 along c).", "Some polarisation reaches 1 per μm at 0.89 eV, and at 1.45 eV all of them do, a spread of 0.56 eV. By axis, it is first reached at 1.26 eV along a, 0.89 eV along b and 1.45 eV along c.", "Up to 8 eV, the mean ε₂, smoothed by 0.1 eV, has peaks of 9.9 at 3.2 eV and 7.7 at 4.6 eV.", "Light of 589 nm lies above the direct gap, so the index there is the real part of a complex one, which we haven't tested and which can change fast with the wavelength. The mean index rises by 0.1734 from 656 to 486 nm, for an Abbe number of 13.9, which doesn't count, since the crystal absorbs at or near those wavelengths.", "Sunlight (AM1.5G) offers 52.1 mA/cm² above the band gap of 0.88 eV, of which a film 500 nm thick on a mirror, with no reflection at its front, absorbs 47.0. With only the radiative loss of a perfect absorber with that gap, a film's efficiency would be 25.5%.", "The onsets share the error of HSE06's gap. In our tests on 27 semiconductors to which it gave under 1 eV, HSE06 missed the measured gap by 0.2 eV on average.", "The remaining notes are on the crystal's structure and ground state.", "The crystal lies 18 meV per atom above another structure of this formula, one built by analogy with a form of BaSnS₂, in space group P2_1/c.", "At its size, the gap in r²SCAN+rVV10 is typically 20 to 40% too narrow, by our tests, and can be under half the real one."]}, "run_times": {"this_property": ["HSE06 single point with band energies (8 atoms, 96 k-points, bands at 4 k-points): 22 s on 16 vCPUs (AMD EPYC).", "r²SCAN+rVV10 single point with independent-particle optics (8 atoms, 100 k-points, 50-point k-mesh for the optics, 84 bands, k·p interpolation between the k-points): 81 s on 4 vCPUs (Intel Xeon).", "r²SCAN+rVV10 single point with independent-particle optics (8 atoms, 100 k-points, 1 k-point for the optics, 23 empty bands): 39 s on 4 vCPUs (Intel Xeon).", "Together these used 14 vCPU-minutes."]}}